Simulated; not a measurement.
{"formula": "KCaBO3", "space_group": "C2/m", "property": "band gap", "method": {"name": "HSE06, without phonons or spin–orbit coupling, but for the values that name the coupling", "program": "dft", "known_error": "In our tests on crystals other than halides to which it gave 4 to 6 eV, HSE06 missed 14 measured band gaps by 0.4 eV on average, nearly always too narrow, and 28 edges of absorption by as much, either way."}, "caution": "The crystal's structure or ground state is in some doubt; see the notes after the results.", "values": {"band_gap_eV": 4.76, "gap_type": "direct", "valence_top_at": "Γ", "conduction_bottom_at": "Γ", "least_direct_gap_eV": 4.76, "band_gap_with_spin_orbit_eV": 4.76}, "structure": {"cell": {"a": 11.288, "b": 5.382, "c": 5.914, "beta": 102.81}, "sites": [["K", "2a", 0, 0, 0], ["K", "2c", 0, 0, 0.5], ["Ca", "4i", 0.2817, 0, 0.2729], ["B", "4i", 0.3164, 0, 0.7471], ["O", "4i", 0.2203, 0, 0.8594], ["O", "8j", 0.1384, 0.2814, 0.3208]], "relaxed_in": "r²SCAN", "starting_structure": "a guess, made by putting other elements into a structure that a learned potential had relaxed, and scaling its cell"}, "ground_state": {"method": "r²SCAN", "program": "dft", "energy_above_hull_meV_per_atom": 155, "band_gap_eV": 3.69, "magnetic_order": "none"}, "notes_on_the_results": {"notes": ["Spin–orbit coupling doesn't change the gap in r²SCAN on this structure, and so is taken not to change HSE06's.", "The remaining notes are on the crystal's structure and ground state.", "The crystal's relaxation moved far from the starting structure.", "The crystal lies 155 meV per atom above another structure of this formula, one from Alexandria in space group P6_3/mmc."]}, "run_times": {"this_property": ["HSE06 single point with band energies (12 atoms, 36 k-points, bands at 5 k-points): 11 s on 16 vCPUs (AMD EPYC).", "r²SCAN+SOC single point with band energies (12 atoms, 60 k-points, with a search for the band edges over many further k-points): 11 s on 16 vCPUs (AMD EPYC).", "Together these used 5.9 vCPU-minutes.", "Of these, the runs added for a study of the band edges with spin–orbit coupling (methods run: r²SCAN+SOC) used 2.9 vCPU-minutes.", "A calculation may also rest on runs that weren't added for it."]}}